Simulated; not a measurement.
{"formula": "Sr5Ca2Sn3N2", "space_group": "Cmmm", "property": "Bader charges", "method": {"name": "r²SCAN, with Bader's analysis of the density", "program": "our DFT code", "known_error": "In our tests on over 100 crystals, our DFT code's and VASP's mean charges of an element differed by 0.01 e in the median, and by about 0.3 e at most, in perchlorates, where our DFT code's match a calculation with all the electrons."}, "notes": ["Sites are numbered by element in the order of the structure's list, and are given only where an element's atoms differ by 0.05 e or more.", "A Bader charge is not an oxidation state: in a salt it's usually smaller, and in an alloy it also counts how the atoms share the space.", "Our own script averages the atoms' charges, and gives any maximum of the density on a bond between two like atoms of a non-metal or metalloid to those atoms.", "Electrons between the atoms, as in an electride, count as an atom's unless the density has a maximum there.", "The values leave out spin–orbit coupling."], "values": {"mean_charges_e": {"Sr": 1.32, "Ca": 1.37, "Sn": -1.75, "N": -2.05}, "charges_of_unlike_sites_e": {"Sn1": -2.47, "Sn2": -1.39}, "mean_basin_volumes_Å3": {"Sr": 20.5, "Ca": 16.3, "Sn": 51.7, "N": 21.7}}, "structure": {"cell": {"a": 5.156, "b": 25.812, "c": 5.016}, "sites": [["Sr", "2a", 0, 0, 0], ["Sr", "4i", 0, 0.1978, 0], ["Sr", "4i", 0, 0.4021, 0], ["Ca", "4j", 0, 0.0925, 0.5], ["Sn", "2c", 0.5, 0, 0.5], ["Sn", "4j", 0, 0.2889, 0.5], ["N", "4i", 0, 0.1029, 0]], "relaxed_in": "r²SCAN", "starting_structure": "a calculated one from the Open Quantum Materials Database"}, "ground_state": {"method": "r²SCAN", "program": "our DFT code", "energy_above_hull_meV_per_atom": 27, "magnetic_order": "none"}, "notes_on_the_results": {"notes": ["The remaining notes are on the crystal's structure and ground state.", "Another structure of this formula, one from OQMD in space group Cmmm too but with its atoms arranged differently, lies 22 meV per atom below the crystal."]}, "run_times": {"this_property": ["Our DFT code, r²SCAN single point with Bader charges (12 atoms, 288 k-points): 16 s on 16 vCPUs (Intel Xeon)."]}}